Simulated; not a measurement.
{"formula": "TlTiVCl6", "space_group": "C2/c", "property": "electric field gradients and quadrupole couplings", "method": {"name": "r²SCAN+U+rVV10 (U = 1.4 eV on Ti and 1 eV on V)", "program": "dft", "known_error": "In our tests on 74 crystals, none a known magnet or with a U, 83 quadrupole couplings lay typically 10% from the measured ones, but small ones can be far off, and in four salts with nearly degenerate d orbitals Fe's Mössbauer splittings were mostly 1.6 to 3 times too large."}, "notes": ["The gradients are for atoms at rest. Vzz is the tensor's principal value of largest size. A coupling is the size of eQVzz/h, for the isotope's tabulated quadrupole moment Q (Stone, IAEA, INDC(NDS)-0833, 2021). A site's number counts its element's sites in the structure's order.", "Spin–orbit coupling is left out, which can move the gradients at and beside Tl. In our tests it moved some heavy elements' by next to nothing, and Bi's in Bi₂Se₃ by over half.", "We haven't compared a gradient at Tl with measurement, so the known error doesn't cover it.", "The gradients are those of the magnetic state, whose order, uneven filling of the orbitals or slight distortion can give a site a gradient or an asymmetry that the structure's symmetry forbids. Where it makes a site's atoms differ, the largest is given. An NQR line leaves out the hyperfine field of that order, which would split it.", "The remaining notes are on the crystal's structure and ground state.", "The crystal's structure is within 0.1 Å of space group P-31c.", "In our tests on five chlorides and bromides, the gap in r²SCAN with a U was up to 1.5 eV too narrow.", "r²SCAN+U+rVV10 can choose the wrong magnetic order, or give one to a crystal that really has none.", "With a U, an order of the d orbitals can distort a crystal far more than it really does."], "caution": "The crystal's structure or ground state is in some doubt; see the notes after the results.", "structure": {"cell": {"a": 6.391, "b": 11.062, "c": 13.928, "beta": 90.04}, "sites": [["Tl", "4a", 0, 0, 0], ["Ti", "4e", 0, 0.3342, 0.25], ["V", "4e", 0, 0.6686, 0.25], ["Cl", "8f", 0.1322, 0.4985, 0.35], ["Cl", "8f", 0.1786, 0.1865, 0.3497], ["Cl", "8f", 0.188, 0.1831, 0.8517]], "relaxed_in": "r²SCAN+U+rVV10 (U = 1.4 eV on Ti and 1 eV on V)", "starting_structure": "a calculated one from the Alexandria database"}, "values": {"sites": {"Tl": {"Vzz_1e21_V_per_m2": -6.42, "asymmetry": 0.24}, "Ti": {"Vzz_1e21_V_per_m2": 8.89, "asymmetry": 0.15, "isotope": "49Ti", "quadrupole_coupling_size_MHz": 53.1, "highest_NQR_line_MHz": 11.4}, "V": {"Vzz_1e21_V_per_m2": 0.43, "asymmetry": 0.13, "isotope": "51V", "quadrupole_coupling_size_MHz": 0.544, "highest_NQR_line_MHz": 0.116}, "Cl1": {"Vzz_1e21_V_per_m2": -7.67, "asymmetry": 0.4, "Vzz_axis": "at 89° to its shortest bond (to Ti)", "isotope": "35Cl", "quadrupole_coupling_size_MHz": 15.2, "highest_NQR_line_MHz": 7.78}, "Cl2": {"Vzz_1e21_V_per_m2": -6.5, "asymmetry": 0.58, "Vzz_axis": "at 90° to its shortest bond (to Ti)", "isotope": "35Cl", "quadrupole_coupling_size_MHz": 12.8, "highest_NQR_line_MHz": 6.77}, "Cl3": {"Vzz_1e21_V_per_m2": -7.48, "asymmetry": 0.37, "Vzz_axis": "at 87° to its shortest bond (to Ti)", "isotope": "35Cl", "quadrupole_coupling_size_MHz": 14.8, "highest_NQR_line_MHz": 7.55}}}, "ground_state": {"method": "r²SCAN+U+rVV10", "program": "dft", "energy_above_hull_meV_per_atom": 28, "magnetic_order": "antiferromagnetic"}, "notes_on_the_results": {"notes": ["By Löwdin's projections, Cl1's p orbital along the axis of Vzz holds 1.92 electrons, and the two across it 1.78 each on average; Cl2's p orbital along the axis of Vzz holds 1.91 electrons, and the two across it 1.79 each on average; Cl3's p orbital along the axis of Vzz holds 1.93 electrons, and the two across it 1.79 each on average. These counts move charge from anions to cations, so they compare only between sites with like neighbours, and to about 0.03 electron. In our tests an imbalance of under 0.2 electron followed the gradient poorly.", "The remaining notes are on the crystal's structure and ground state.", "The crystal's relaxation began in space group P-31c with 18 atoms in the primitive cell, and didn't keep that symmetry.", "The electrons with a U may settle in several states, and this is the lowest that a search found in this cell."]}, "run_times": {"this_property": ["r²SCAN+U+rVV10 single point with electric field gradients (36 atoms, 48 k-points, spin-polarised): 1.8 min on 16 vCPUs (Intel Xeon).", "r²SCAN+U+rVV10 single point (36 atoms, 48 k-points, spin-polarised): 2.6 min on 16 vCPUs (Intel Xeon).", "Together these used 70 vCPU-minutes."]}}